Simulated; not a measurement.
{"formula": "Mg6PdAg5", "space_group": "P2/m", "property": "plasma frequency and Fermi velocity", "method": {"name": "r²SCAN", "program": "The DFT code and BoltzTraP2 26.3.1", "known_error": "In our tests on 28 metals, its plasma frequencies missed the measured ones by 13% in the median and were mostly too high, most of all in the magnets Fe and FeSn, at 1.7 and 2.6 times the measured."}, "notes": ["BoltzTraP2 interpolated the bands from 5520 irreducible k-points. The sums over the Fermi surface are at 300 K, without spin–orbit coupling. The plasma frequency is Drude's, unscreened. All electrons are taken to have one mean free path λ, which isn't calculated. Correlations that make electrons heavier are left out."], "structure": {"cell": {"a": 4.614, "b": 6.61, "c": 7.301, "beta": 108.2}, "sites": [["Mg", "2i", 0, 0.241, 0], ["Mg", "4o", 0.3381, 0.2454, 0.6755], ["Pd", "1d", 0.5, 0, 0], ["Ag", "1e", 0.5, 0.5, 0], ["Ag", "2m", 0.1682, 0, 0.3371], ["Ag", "2n", 0.1684, 0.5, 0.3377]], "relaxed_in": "r²SCAN", "starting_structure": "a calculated one from the Alexandria database"}, "values": {"plasma_frequency_eV": 7.79, "rms_fermi_velocity_1e5_m_per_s": 12.0, "resistivity_times_mean_free_path_1e-16_ohm_m2": 10.1, "lowest_plasma_frequency_eV": 7.55, "highest_plasma_frequency_eV": 8.07, "resistivity_times_mean_free_path_along_best_axis_1e-16_ohm_m2": 9.48, "resistivity_times_mean_free_path_along_worst_axis_1e-16_ohm_m2": 10.7}, "ground_state": {"method": "r²SCAN", "program": "dft", "energy_above_hull_meV_per_atom": 1, "magnetic_order": "none"}, "notes_on_the_results": {"notes": ["The plasma frequency is 8.07 eV along a, 7.75 normal to the ab plane and 7.55 along b, with a root mean square of 7.79. On their own k-mesh, these sums have 0.28 states per eV and atom at the Fermi level.", "The resistivity times λ is 9.48 × 10⁻¹⁶ Ω m² along a, 10.3 normal to the ab plane and 10.7 along b, with a harmonic mean of 10.1.", "The remaining notes are on the crystal's structure and ground state.", "The crystal's structure is within 0.1 Å of space group Cmmm."]}, "run_times": {"this_property": ["r²SCAN single point with band energies, 16 runs (12 atoms, 192 k-points): from 15 s (bands at 108 k-points) to 33 s (bands at 920 k-points) on 16 vCPUs (AMD EPYC), summing to 6.6 min.", "BoltzTraP2, band interpolation and Boltzmann transport, 4 runs (12 atoms, 8 bands): from 12 s (284 irreducible k-points) to 31 s (2,037 irreducible k-points) on 4 vCPUs (AMD EPYC), summing to 79 s.", "BoltzTraP2, band interpolation and Boltzmann transport (12 atoms, 8 bands, 5,520 irreducible k-points): 2.5 min on 32 vCPUs (AMD EPYC).", "Together these used 3.2 vCPU-hours."]}}